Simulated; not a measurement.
{"formula": "CoSc2IrO8", "space_group": "Cmmm", "property": "Mössbauer parameters", "of": {"nucleus": "193Ir"}, "method": {"name": "r²SCAN", "program": "dft", "known_error": "These runs use the DFT code's usual PAW data, as the ground state did."}, "notes": ["The hyperfine field rests on the calculated magnetic order, leaves out its orbital and dipolar parts, which can be as large, and isn't given as a value. It has hardly been tested at this nucleus, and may be several times off.", "Spin–orbit coupling is left out, which can move the gradients at and beside Ir. In our tests it moved some heavy elements' by next to nothing, and Bi's in Bi₂Se₃ by over half.", "The gradients are those of the magnetic state, whose order, uneven filling of the orbitals or slight distortion can give a site a gradient or an asymmetry that the structure's symmetry forbids.", "The gradient at Ir depends on how its open d shell is filled, which spin–orbit coupling, left out here, can change. In our tests on four salts of Fe with nearly degenerate d orbitals, the splittings were mostly 1.6 to 3 times too large.", "The remaining notes are on the crystal's structure and ground state.", "The magnetic orders were compared without spin–orbit coupling, which is strong on Ir, and can change which is lowest.", "r²SCAN+U can choose the wrong magnetic order, or give one to a crystal that really has none."], "caution": "The crystal's structure or ground state is in some doubt; see the notes after the results.", "values": {"sites": {"Ir": {"isomer_shift_mm_per_s": 1.34, "quadrupole_splitting_mm_per_s": -2.97, "Vzz_1e21_V_per_m2": -18.0, "asymmetry": 0.66, "Vzz_axis": "along c", "contact_hyperfine_field_T": null}}}, "structure": {"cell": {"a": 6.407, "b": 6.72, "c": 6.303}, "sites": [["Co", "2a", 0, 0, 0], ["Sc", "4l", 0, 0.5, 0.2433], ["Ir", "2d", 0, 0, 0.5], ["O", "4g", 0.2845, 0, 0], ["O", "4h", 0.2931, 0, 0.5], ["O", "8n", 0, 0.1867, 0.2738]], "relaxed_in": "r²SCAN+U (U = 2.3 eV on Co)", "starting_structure": "a calculated one from the Alexandria database"}, "ground_state": {"method": "r²SCAN+U", "program": "dft", "energy_above_hull_meV_per_atom": 95, "magnetic_order": "ferrimagnetic"}, "notes_on_the_results": {"notes": ["The parameters are for atoms at rest. Velocities are for the γ ray of 73 keV. They are calculated without the U, on the structure and in the magnetic order that r²SCAN+U gave. The splitting has the sign of eQVzz, for the ground level's tabulated quadrupole moment Q of +751 mb (Stone, IAEA, INDC(NDS)-0833, 2021).", "At Ir the calculation gives a contact hyperfine field of +48.3 T, counted as positive along the crystal's net spin moment.", "By Löwdin's projections in the DFT code, Ir's d orbitals hold 6.47 electrons, and dxy + dx²−y² − (dxz + dyz)/2 − dz² is −0.07, with z along the axis of Vzz. These counts move charge from anions to cations, so they compare only between sites with like neighbours, and to about 0.03 electron. A positive imbalance makes Vzz more positive, but uneven p orbitals, which aren't counted, often outweigh it.", "The isomer shift is against Ir metal, from the density at the nucleus by a straight line that is fitted to the measured shifts of 7 sites. So few sites make the known error itself unsure, and five of them are complex ions, which we calculated in salts of our own choice.", "The remaining notes are on the crystal's structure and ground state.", "The electrons with a U may settle in several states, and this is the lowest that a search found in this cell.", "The crystal comes out as a metal with its U, which suits insulators: a U favours moments, and an order of charges or orbitals that would open a gap can be missed."]}, "run_times": {"this_property": ["r²SCAN single point with electric field gradients (12 atoms, 1,372 k-points, spin-polarised): 3.5 min on 4 vCPUs (Intel Xeon).", "r²SCAN single point with electric field gradients on a coarser k-mesh as a check (12 atoms, 640 k-points, spin-polarised): 62 s on 4 vCPUs (Intel Xeon).", "r²SCAN single point (12 atoms, 72 k-points, spin-polarised): 20 s on 4 vCPUs (AMD EPYC).", "r²SCAN single point, 2 runs (12 atoms, 640 k-points, spin-polarised): 34 s each on 16 vCPUs (AMD EPYC).", "Together these used 37 vCPU-minutes."]}}